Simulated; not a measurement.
{"formula": "LiIrTeO6", "space_group": "P-31c", "property": "plasma frequency and Fermi velocity", "method": {"name": "r²SCAN", "program": "The DFT code and BoltzTraP2 26.3.1", "known_error": "In our tests on 28 metals, its plasma frequencies missed the measured ones by 13% in the median and were mostly too high, most of all in the magnets Fe and FeSn, at 1.7 and 2.6 times the measured."}, "notes": ["BoltzTraP2 interpolated the bands from 2238 irreducible k-points. The sums over the Fermi surface are at 300 K, without spin–orbit coupling. The plasma frequency is Drude's, unscreened. All electrons are taken to have one mean free path λ, which isn't calculated. Correlations that make electrons heavier are left out.", "These are the figures of the magnetic order that is given, and can change much with that order.", "The remaining notes are on the crystal's structure and ground state.", "Without a U, r²SCAN can turn an insulating oxide or halide with moments into a metal.", "The magnetic orders were compared without spin–orbit coupling, which is strong on Ir, and can change which is lowest.", "r²SCAN can give a metal moments that are too large, or that the real one lacks, and can choose the wrong order."], "caution": "Some of these results are doubtful; see the notes after them.", "structure": {"cell": {"a": 5.154, "c": 9.165}, "sites": [["Li", "2b", 0, 0, 0], ["Ir", "2c", "1/3", "2/3", 0.25], ["Te", "2d", "2/3", "1/3", 0.25], ["O", "12i", -0.0006, 0.3581, 0.1363]], "relaxed_in": "r²SCAN", "starting_structure": "a calculated one from the Alexandria database"}, "values": {"plasma_frequency_eV": 1.26, "rms_fermi_velocity_1e5_m_per_s": 2.02, "resistivity_times_mean_free_path_1e-16_ohm_m2": 67.5, "lowest_plasma_frequency_eV": 0.06, "highest_plasma_frequency_eV": 1.55, "resistivity_times_mean_free_path_along_best_axis_1e-16_ohm_m2": 45.0, "resistivity_times_mean_free_path_along_worst_axis_1e-16_ohm_m2": null}, "ground_state": {"method": "r²SCAN", "program": "dft", "energy_above_hull_meV_per_atom": 55, "magnetic_order": "antiferromagnetic"}, "notes_on_the_results": {"notes": ["The plasma frequency is 1.55 eV in the ab plane and 0.06 along c, with a root mean square of 1.26. On their own k-mesh, these sums have 0.17 states per eV and atom at the Fermi level.", "The resistivity times λ is 45.0 × 10⁻¹⁶ Ω m² in the ab plane and 21000 along c, with a harmonic mean of 67.5. A product of over 999 isn't given as a value, since it is only rough, and the k-mesh's noise can make it far too low.", "A plasma frequency under 0.2 eV may be mostly the k-mesh's noise.", "In this method it has few carriers, whose number rests on a slight overlap of the bands, so these figures are only rough.", "The remaining notes are on the crystal's structure and ground state.", "The Ir ions lie on a symmetry axis and, by a rough count from the net moment, may have their d level partly filled, and no run started from a Jahn–Teller distortion that alternates from ion to ion. So r²SCAN could have missed a gap that needs such a distortion, or an order of the orbitals or charges.", "By the formula's charges, its Ir has four 5d electrons, and in an octahedron spin–orbit coupling usually leaves such an ion with no moment (J = 0). So the real crystal may well have no moments on Ir, and no order of them. In our tests K₂OsBr₆ and Ba₂YIrO₆ kept their moments even with the coupling, though both are really non-magnetic (Warzanowski et al., doi:10.1103/PhysRevB.108.125120, 2023; and Hammerath et al., arXiv:1707.06027, 2017)."]}, "run_times": {"this_property": ["r²SCAN single point with band energies, 12 runs (18 atoms, 600 k-points, spin-polarised): from 25 s (bands at 126 k-points) to 3.2 min (bands at 320 k-points) on 16 vCPUs, summing to 22 min.", "BoltzTraP2, band interpolation and Boltzmann transport, 5 runs (18 atoms, 6 bands): from 2 s (50 irreducible k-points) to 41 s (2,238 irreducible k-points) on 4 vCPUs (AMD EPYC), summing to 53 s.", "Together these used 6.1 vCPU-hours."]}}